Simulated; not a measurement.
{"property": "capture of carriers at a defect's level", "host": "crystalline InGaZnO₄, with Ga and Zn ordered in rows", "formula": "InGaZnO4", "space_group": "P2/m", "defect": "Sn on a site of Ga next to an interstitial O", "symbol": "Sn_Ga–O_i", "level": "(0/-1)", "series": ["Capture at the levels of Sn_Ga–O_i in crystalline InGaZnO₄, with Ga and Zn ordered in rows", "Capture at the (0/-1) level of Sn_Ga in crystalline InGaZnO₄, with Ga and Zn ordered in rows, alone and with a neighbouring defect", "Capture at the (0/-1) level of O_i in crystalline InGaZnO₄, with Ga and Zn ordered in rows, alone and with a neighbouring defect"], "method": "Every value is calculated by DFT, and not measured, in our plane-wave PAW DFT code. Each is under its method's name: the screened hybrid HSE06; DD-r²SCAN, which is r²SCAN with a share of 1/ε∞ = 0.247 of unscreened exact exchange; the middle-range hybrid HISS; or plain r²SCAN, whose gap is too narrow. The cell has 168 sites, on r²SCAN's lattice, with one mean-value k-point and smooth cutoffs centred on 510 eV (HSE06 and HISS) and 540 eV (DD-r²SCAN and r²SCAN). Each charge's start came from a search of many sites, shapes and spins in r²SCAN and HSE06, on an earlier build. HSE06 relaxed those starts. To find two states that a downhill path joins, one charge's structure is then given the other charge and relaxed. Each method relaxed both states at those spins, and followed each along the line through the minima, with closed shells kept unpolarised. Lower electronic states were searched for at both minima's structures, and not at the other points. The points take a looser SCF tolerance than the default, which moved a test's energy by under 0.2 meV. Where the carrier leaves its orbital on the defect, the difference of the two curves is extended as a straight line. Levels have Kumagai and Oba's correction (Phys. Rev. B 89, 195205), and count from that method's own band edges. The ions beyond the cell are added, as a second vibration that a point charge displaces, to the relaxation energies, Huang–Rhys factors, light, barriers and cross-sections. Cross-sections follow Alkauskas, Yan and Van de Walle (Phys. Rev. B 90, 075202), on each method's anharmonic curves. All take HSE06's electron–phonon coupling with the bands within 26 meV of the edge, uncorrected for the cell's charge, and a point charge's Sommerfeld factor at HSE06's harmonic mean mass. That analysis is by our own code. There is no spin–orbit coupling, dispersion term, vibrational entropy or narrowing of the gap by vibrations.", "lab_check": {"result": "This kind missed most of the marks that were set before it was compared with measurements. Only its levels passed. The figures are HSE06's, mostly for Si, Ge and GaN, and no gate oxide or silicon nitride was checked.", "levels": "Passed in HSE06 and DD-r²SCAN, and missed in the other two. 55 of 57 were found, and missed by 0.13 eV on average (10% of the gap), and by up to 0.67. DD-r²SCAN's missed by 0.13, HISS's by 0.18 and r²SCAN's by 0.28. Differences within a host missed by 0.14 eV, which is 90% of their mean size, though those over 0.2 eV had the right sign in 93% of pairs. The only three in oxides (Ga₂O₃ and ZnO) were all about 0.4 eV too shallow (34 to 71% of their depth). HSE06's gaps of GaN and AlN are 8% too narrow, and the other hybrids' 5 to 16% too wide. Oxides' gaps may be further off.", "relaxation_energies": "Missed. 20 were too large by 0.17 eV on average (53% of the measured mean), as an offset and not a factor, and the other hybrids' were larger still. In GaN about 0.07 eV of that comes from how the measured ones are defined. Changes within a host were good to 28%, and those over 0.1 eV had the right sign in 96% of pairs. Ten phonon energies were 37% too low, largely as they leave out the ions beyond the cell.", "light": "Missed. All 16 energies were too low, by 0.45 eV on average (17%; DD-r²SCAN's missed by 12% and HISS's by 11%) and by up to 1.3 in ZnO, though changes over 0.2 eV within a host all had the right sign. Ten widths in GaN were within 11% on average, but their order was unreliable.", "cross_sections": "Missed badly. 30 of 44 got a value. The 16 that release under three times their relaxation energy were off by a median factor of 10, and by up to 10⁵. The other 14 were off by a median factor of about 6,000, and by up to 10¹⁰ or more, nearly all too low, as were all 7 at attractive centres.", "barriers": "Missed. The cross-sections' own had a value for only 11, which missed by 0.02 eV on average, or as much as their size. Of the 16 classical barriers on the curves, 8 were under 0.1 eV, and the rest were 0.12 to 2.3 eV. So a high barrier or a small cross-section here doesn't show that the real capture is slow."}, "known_error": "A random sample, of 69 levels of 25 defects, was repeated in HSE06 in a cell about twice as large, at one k-point. In gaps over 2 eV the levels moved by 0.3% of the gap on average, the relaxation energies by 1.5% of their mean and the barriers by 5% of theirs. In narrower gaps those were 1.3%, 7% and 27%, the last mostly in a few cases. Cross-sections typically moved under twofold, but at worst by over 10⁵ (in Ge). By the later, fuller set of those repeats, about one in nine distances between the minima, and one in seven Huang–Rhys factors, moved by 10% or more. Searching 26 crossings in all coordinates changed their barriers by about 20% of their mean, and lowered 5 by over 0.1 eV. In a small cell, VASP's HSE06 repeated 172 sums of the two relaxation energies to 0.3% of their mean in the wider gaps, and to 0.5% in the narrower. In one more it ended in another electronic state, and was 55% higher. A barrier that rests on an extended curve is rough. Searching 61 defects again, with three times the random moves, found a lower state at 7 of their 183 stable charges (4%).", "definitions": "Q is the mass-weighted distance along the straight line from the higher charge's minimum (x = 0) to the lower's (x = 1). A charge's relaxation energy is its energy at the other's structure above its own minimum. Its phonon energy is from the cell's curvature along Q about that minimum, and its Huang–Rhys factor counts the phonons in its relaxation. A barrier on the curves is the least classical energy at which the two states meet, with the carrier at its band's edge. Tunnelling or a crossing off the line can make a real activation energy far lower, and a repulsive centre's field adds to it. Marcus's is (released − λ)²/4λ, for the mean relaxation energy λ, where the two are within twofold. A capture is inverted if it releases more than the final charge's relaxation energy. Light's energies are vertical ones, between the level and that band's edge. They're given where they lie in the gap and both charges keep the carrier on the defect, and don't show that it glows. A width is at half height, for a Gaussian. It takes one vibration along the line for all those in the cell, and so is narrower than they would give wherever soft and stiff ones both take part. A cross-section is for direct capture by many phonons alone, into one final structure, and is the coefficient over √(3kT/m), with the density-of-states mass. It leaves out capture through excited or hydrogen-like states, other vibrations, Auger capture and light, so a real one can be far larger. The carrier is taken to be in its band, though many oxides trap holes by themselves. A host's atom between the sites, with an empty site beside it, has sometimes just swung aside by about 1 Å, with its bonds whole. A small v is a vacancy.", "notes_with_values_in_HSE06_unless_they_name_another_method": ["Some of these results are doubtful; see the notes after them."], "band_gap_eV": {"HSE06": 3.02, "DD-r²SCAN": 4.08, "HISS": 4.04, "r²SCAN": 1.79}, "level_above_valence_band_eV": {"HSE06": 1.7, "DD-r²SCAN": 2.28, "HISS": 2.16, "r²SCAN": 0.91}, "distance_between_the_minima_u½Å": {"HSE06": 3.67, "DD-r²SCAN": 3.81, "HISS": 3.95, "r²SCAN": 3.44}, "longest_move_of_an_atom_Å": {"HSE06": 0.29, "DD-r²SCAN": 0.3, "HISS": 0.3, "r²SCAN": 0.28}, "part_of_each_relaxation_energy_from_ions_beyond_the_cell_eV": 0.26, "states": [{"charge": 0, "net_spin_μB": 1, "structure_in_HSE06": "One Sn lies on a 5-fold site of Ga, with 6 O at 2.00 to 2.22 Å. One O lies between the sites, with 2 Zn at 1.98 to 1.99 Å, 5 O at 2.14 to 2.52 Å, 1 Ga at 2.20 Å and 1 Sn at 2.22 Å. Those two atoms are 2.22 Å apart. Of the host's other atoms, these have drawn together: In–O from 3.38 to 2.37 Å.", "relaxation_energy_eV": {"HSE06": 1.21, "DD-r²SCAN": 1.3, "HISS": 1.35, "r²SCAN": 0.91}, "phonon_energy_meV": {"HSE06": 26, "DD-r²SCAN": 26, "HISS": 26, "r²SCAN": 24}, "Huang_Rhys_factor": {"HSE06": 41.0, "DD-r²SCAN": 44.0, "HISS": 47.0, "r²SCAN": 31.0}}, {"charge": -1, "net_spin_μB": 0, "structure_in_HSE06": "One Sn lies on a 5-fold site of Ga, with 6 O at 2.00 to 2.13 Å. One O lies between the sites, with 4 Zn at 2.01 to 2.60 Å, 1 Sn at 2.10 Å, 1 Ga at 2.11 Å and 6 O at 2.46 to 2.60 Å. Those two atoms are 2.10 Å apart. Of the host's other atoms, these have drawn together: In–O from 3.38 to 2.22 Å. Only an atom's twelve nearest neighbours are counted, and others may be as near as the last.", "relaxation_energy_eV": {"HSE06": 1.52, "DD-r²SCAN": 1.61, "HISS": 1.67, "r²SCAN": 1.27}, "phonon_energy_meV": {"HSE06": 28, "DD-r²SCAN": 28, "HISS": 27, "r²SCAN": 27}, "Huang_Rhys_factor": {"HSE06": 49.0, "DD-r²SCAN": 52.0, "HISS": 55.0, "r²SCAN": 41.0}}], "electron_capture": {"reaction": "Sn_Ga–O_i(0) + e⁻ → Sn_Ga–O_i(-1)", "centre": "neutral", "energy_released_eV": {"HSE06": 1.32, "DD-r²SCAN": 1.8, "HISS": 1.89, "r²SCAN": 0.88}, "barrier_on_the_curves_eV": {"HSE06": 0.01, "DD-r²SCAN": 0.01, "HISS": 0.01, "r²SCAN": 0.03}, "Marcus's_barrier_eV": {"HSE06": 0.0, "DD-r²SCAN": 0.02, "HISS": 0.02, "r²SCAN": 0.01}, "emitted_light_eV": {"DD-r²SCAN": 0.19, "HISS": 0.22}, "absorbed_light_that_frees_the_carrier_eV": {"HSE06": 2.53, "DD-r²SCAN": 3.1, "HISS": 3.24, "r²SCAN": 1.78}, "direct_multiphonon_cross_section_at_300_K_cm²": {"HSE06": 5.7e-16, "DD-r²SCAN": 7.5e-16, "HISS": 7.8e-16, "r²SCAN": 2.3e-16}, "its_range_among_the_hybrids_in_decades": 0.1, "in_HSE06": {"coupling_eV_per_u½Å": 0.0076, "coupling_taken_at": "Sn_Ga–O_i(-1)", "Sommerfeld_factor_at_300_K": 1.0, "coefficient_at_300_K_cm³_per_s": 1.3e-08, "cross_section_cm²": {"150 K": 9.3e-16, "450 K": 4.1e-16}, "its_activation_energy_near_300_K_eV": -0.02}}, "hole_capture": {"reaction": "Sn_Ga–O_i(-1) + h⁺ → Sn_Ga–O_i(0)", "centre": "attractive", "energy_released_eV": {"HSE06": 1.7, "DD-r²SCAN": 2.28, "HISS": 2.16, "r²SCAN": 0.91}, "barrier_rests_on_an_extended_curve_in": "HSE06, DD-r²SCAN, HISS and r²SCAN", "barrier_on_the_curves_eV": {"HSE06": 0.07, "r²SCAN": 0.0}, "Marcus's_barrier_eV": {"HSE06": 0.02, "DD-r²SCAN": 0.12, "HISS": 0.07, "r²SCAN": 0.01}, "emitted_light_eV": {"HSE06": 0.49, "DD-r²SCAN": 0.98, "HISS": 0.8}, "its_width_at_0_K_eV": {"DD-r²SCAN": 0.46, "HISS": 0.47}, "absorbed_light_that_frees_the_carrier_eV": {"DD-r²SCAN": 3.89, "HISS": 3.83}, "doubts_on_the_cross_section": "The coupling along the line is very weak, as it is where symmetry forbids it, so other vibrations, or a band just past the edge, may carry the capture. An attractive centre often captures much faster through its hydrogen-like states.", "direct_multiphonon_cross_section_at_300_K_cm²": {"HSE06": 1.7e-17, "DD-r²SCAN": 1.8e-19, "HISS": 1.6e-18, "r²SCAN": 8.1e-17}, "its_range_among_the_hybrids_in_decades": 2.0, "in_HSE06": {"coupling_eV_per_u½Å": 0.0003, "coupling_taken_at": "Sn_Ga–O_i(0)", "Sommerfeld_factor_at_300_K": 18.0, "coefficient_at_300_K_cm³_per_s": 1.4e-10, "cross_section_cm²": {"150 K": 2e-17, "450 K": 1.7e-17}, "its_activation_energy_near_300_K_eV": 0.0}}, "agreement_between_methods": {"the_level_lies": {"in the gap's upper half": "HSE06, DD-r²SCAN, HISS and r²SCAN"}, "the_lower_barrier_on_the_curves_is": {"the electron's": "HSE06, DD-r²SCAN and HISS", "neither, within 0.05 eV or both too high": "r²SCAN"}, "the_electron's_capture_is": {"not inverted": "HSE06 and r²SCAN", "inverted": "DD-r²SCAN and HISS"}, "the_hole's_capture_is": {"inverted": "HSE06, DD-r²SCAN, HISS and r²SCAN"}, "range_of_λ_among_the_hybrids_as_percent_of_its_mean": 10}, "atoms_in_HSE06": {"orbital_that_takes_the_carrier": "By Löwdin's projections at x = 0.5 and one k-point, which can make like atoms differ, it has 42% on O7 (mostly p), 35% on O1 (mostly p) and 10% on O10 (mostly p), and 2% on the half of the atoms that is furthest from the defect.", "bonds_and_near_distances_that_change_most_Å_from_0_to_-1": ["O1–O7 2.14 → 2.46", "In1–O7 2.374 → 2.223", "O11–In1 2.325 → 2.451", "Sn1–O1 2.216 → 2.099", "Ga1–O1 2.202 → 2.110", "Zn1–O7 2.145 → 2.055", "Zn2–O7 2.143 → 2.056"], "columns": "atom | place at x = 0, in Å from the defect's middle | move to x = 1, in Å | moments at x = 0 and 1, in μB | Bader charges likewise", "nearest_atoms": ["Sn1 | -0.92 -0.53 -0.33 | -0.02 -0.01 0.06 | 0.01 0.00 | 2.57 2.57", "O1 | 0.92 0.53 0.33 | -0.17 -0.10 0.21 | 0.37 0.00 | -1.10 -1.33", "Zn1 | 0.50 2.27 -0.53 | 0.10 -0.10 0.07 | 0.00 0.00 | 1.38 1.37", "Zn2 | 2.22 -0.70 -0.52 | -0.04 0.13 0.07 | 0.00 0.00 | 1.38 1.37", "O2 | 0.55 -1.89 -0.24 | -0.02 -0.01 -0.04 | 0.01 0.00 | -1.33 -1.34", "O3 | -1.36 1.42 -0.19 | -0.04 0.00 0.00 | 0.01 0.00 | -1.33 -1.33", "O4 | -1.06 -0.61 -2.36 | -0.02 0.00 0.03 | 0.00 0.00 | -1.33 -1.33", "O5 | -2.68 -1.55 -0.11 | -0.03 -0.02 -0.01 | 0.00 0.00 | -1.33 -1.34", "O6 | -1.12 -0.65 1.78 | -0.09 -0.06 0.05 | 0.01 0.00 | -1.33 -1.34", "O7 | 2.42 1.39 -0.92 | 0.03 0.02 -0.01 | 0.49 0.00 | -1.03 -1.33", "Ga1 | 2.04 1.18 2.10 | -0.04 -0.02 -0.04 | 0.00 0.00 | 2.00 2.00", "O8 | 2.33 -0.69 2.00 | 0.04 -0.02 0.02 | 0.00 0.00 | -1.34 -1.34", "O9 | 0.57 2.36 2.03 | 0.00 0.04 0.04 | 0.00 0.00 | -1.34 -1.34", "In1 | 2.21 1.27 -3.28 | 0.05 0.03 0.14 | 0.00 0.00 | 2.00 1.99", "O10 | 4.05 2.33 -2.38 | 0.14 0.07 -0.03 | 0.08 0.00 | -1.29 -1.33", "O11 | 0.55 0.30 -4.59 | -0.01 -0.01 0.02 | 0.00 0.00 | -1.34 -1.34"]}, "curves_in_HSE06": {"columns": "x | Q in u½Å | the cell's energy in eV above its own minimum, of Sn_Ga–O_i(0) | of Sn_Ga–O_i(-1). Brackets mark a point that the curve leaves out, as one charge's electrons are changing their state there or before it, and a dash one that wasn't obtained.", "points": ["-1.44 | -5.27 | (2.258) | –", "-1.08 | -3.95 | 1.414 | (4.120)", "-0.73 | -2.67 | 0.617 | (3.386)", "-0.37 | -1.36 | 0.153 | 2.335", "0.00 | 0.00 | 0.000 | 1.262", "0.25 | 0.92 | 0.064 | 0.708", "0.50 | 1.83 | 0.251 | 0.313", "0.75 | 2.75 | 0.549 | 0.078", "1.00 | 3.67 | 0.948 | 0.000", "1.33 | 4.89 | (1.441) | 0.139", "1.70 | 6.22 | – | 0.600", "2.06 | 7.57 | – | 1.402", "2.45 | 8.97 | – | 2.605"]}, "host_crystal": {"primitive_cell_Å": ["6.6346 0.0248 0.0275", "-1.6479 2.8543 0.0000", "1.6985 0.9806 8.6074"], "supercell_matrix": [[-2, -3, 1], [0, 3, -1], [-1, -3, -1]], "nearest_image_Å": 13.2, "means_over_directions_in_r²SCAN": {"optical_permittivity": 4.05, "static_permittivity": 11.9, "mean_longitudinal_optical_phonon_meV": 70}, "masses_of_one_band_and_valley_in_HSE06": {"electron": {"density_of_states": 0.25, "harmonic_mean": 0.25}, "hole": {"density_of_states": 2.1, "harmonic_mean": 1.7}}}, "notes_on_the_results": {"notes_with_values_in_HSE06_unless_they_name_another_method": ["Sn_Ga–O_i(0) is never the lowest charge (a negative U), by at least 0.26 eV: +1 and -1 are equal at 1.95 eV from the valence band's edge.", "In r²SCAN the carrier changes its orbital on the defect between the minima. The curves keep to one orbital, so barriers beyond that change are less sure."]}, "run_times": ["HSE06 relaxation and search for lower electronic states in our DFT code, 3 runs (169 atoms): 24 to 30 s each on one H100.", "HSE06 in our DFT code: both charges' relaxations, the points of both curves, and the searches for lower electronic states (169 atoms): 247 s on one H100.", "HSE06 relaxation of the perfect supercell, and band edges in the primitive cell, in our DFT code (168 atoms): 20 s on one H200.", "HSE06 electron–phonon couplings with the band edges in our DFT code (169 atoms): 150 s on one H100.", "DD-r²SCAN in our DFT code: both charges' relaxations, the points of both curves, and the searches for lower electronic states (169 atoms): 267 s on one H100.", "DD-r²SCAN relaxation of the perfect supercell, and band edges in the primitive cell, in our DFT code (168 atoms): 27 s on one H200.", "HISS in our DFT code: both charges' relaxations, the points of both curves, and the searches for lower electronic states (169 atoms): 382 s on one H100.", "HISS relaxation of the perfect supercell, and band edges in the primitive cell, in our DFT code (168 atoms): 41 s on one H200.", "r²SCAN in our DFT code: both charges' relaxations, the points of both curves, and the searches for lower electronic states (169 atoms): 932 s on 32 vCPUs (Intel Xeon 6975P-C).", "r²SCAN relaxation of the perfect supercell, and band edges in the primitive cell, in our DFT code (168 atoms): 18 s on 32 vCPUs (AMD EPYC)."]}